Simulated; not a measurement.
{"material": "amorphous SiO₂/largely crystalline HfO₂ with an oxide layer of 75% Y and 25% B", "family": "dipole layers between amorphous silica and largely crystalline hafnia", "design": {"dopant": "Y", "codopant": "B", "share": 25}, "added_cations_1e14_per_cm2": {"B": 1.81, "Y": 5.44}, "method": "Learned potentials made this structure. NEP89 quenched the two films, and PET-MAD relaxed them, and then, with every mass set to 25 u, melted the middle of the stack at 5000 K, held it at 3200 K for 4.5 ps, cooled it to 1400 K in 9 ps and then to 100 K, and relaxed it. r²SCAN at 500 eV (PAW, Γ point, dipole correction) then relaxed it for up to 12 steps, towards 0.12 eV/Å. Atoms tagged 0 stayed where the potentials put them, and those tagged 2 moved as one body. The undoped stacks' and crystalline oxides' values were calculated beforehand in the DFT code, with the same PAW files. A threshold shift is the vacuum step of a blank, which is the same stack with a layer of HfO₂, less this stack's.", "check_against_measurements": "This method missed its check: for six elements, differences between mean shifts were 0.32 V off, where 0.25 was allowed and predicting no change gives 0.44. That supports a large change's direction, and not its size. The other quantities are unchecked. No measured shift was compared for B. Measured with Y alone, in other stacks: −0.14 V for 0.1 nm of its oxide, and −0.22 V for 0.7 nm (Zheng et al., IEEE Transactions on Electron Devices, 2022).", "limits": "There is no silicon channel, gate metal or fixed charge, and the layer was put at the interface by hand. The potentials have no explicit long-range electrostatics. PET-MAD's energies favour large dipoles more than r²SCAN's do, so it probably exaggerates differences between layers. The slab's free faces can set its gap. The melt's height is fixed by an assumed volume for each oxide, which the added thickness mostly repeats.", "note": "This is one small glass. Its step scatters from glass to glass by 0.6 to 1.2 V, depending on the layer, so only the mean of many is a prediction. A state's shares are as the DFT code divides it among the atoms, and another division would give other shares.", "zero_of_the_shifts": "The blank only adds HfO₂ to HfO₂, which should shift nothing, yet its vacuum step lies 0.26 ± 0.05 V from that of the stack with no layer, for an unknown cause. So the zero of these shifts is unsure by about that much, and those from the blank were mostly more negative than the measured ones.", "threshold_shift_of_all_cells_V": {"mean": -0.289, "standard_error": 0.069, "cells": 127, "mean_from_the_stack_with_no_layer": -0.021}, "r2SCAN": {"vacuum_step_hafnia_less_silica_eV": -2.075, "slab_gap_eV": 3.538, "highest_filled_state_shares": {"Si": 0.02, "O": 0.95, "Hf": 0.0, "Y": 0.02, "B": 0.01}, "lowest_empty_state_shares": {"Si": 0.0, "O": 0.44, "Hf": 0.56, "Y": 0.0, "B": 0.0}, "threshold_shift_V": 0.827, "largest_force_left_eV_per_angstrom": 0.054, "dopants": {"B": {"effective_coordination_number": 2.93, "oxygen_bond_angstrom": 1.374, "share_of_its_oxygens_on_Si": 0.17, "share_of_its_oxygens_on_Hf": 0.33}, "Y": {"effective_coordination_number": 4.99, "oxygen_bond_angstrom": 2.254, "share_of_its_oxygens_on_Si": 0.52, "share_of_its_oxygens_on_Hf": 0.48}}, "Si_O_Si_bridges": 41, "oxygens_on_one_Si": 14, "O_O_bonds": 0}, "structure_from_the_learned_potentials": {"cell_angstrom": [10.5, 10.5, 29.0], "elements": "Si O O O O O O Si O Si O O Si O Si Si O O O O O O O Si O Si Si Si O Si O O Si O Si O O O Si Si O O O O O O Si Si O O O O O O Si Si O O O O O Si Si O O O O Si O Si O Si Hf O O Hf O O Hf Hf Hf O O Hf O O Hf O O O O O O Hf Hf O O Hf O O O O O O O O Hf O O Hf O O Hf Hf O O Hf O O O O O O Hf O Hf O O O Hf O O O Hf Hf Hf Hf O O O O O Hf Hf Y Y O O O O O Y O Y O Y O O O O B B Y O", "tags": "11101010101011101001100101010110001111101001011000011100110100110100000121111222111222112121221211121112111222122122121122212111121221212121222211111111111111111111", "positions_angstrom": [[6.972, 6.396, 16.044], [7.588, 1.928, 12.251], [5.454, 8.457, 13.694], [4.388, 4.452, 6.124], [2.281, 6.861, 11.319], [7.135, 4.186, 6.056], [3.189, 4.371, 11.154], [8.097, 5.47, 6.432], [6.258, 3.266, 14.242], [2.338, 1.19, 5.868], [6.604, 1.213, 9.862], [5.652, 2.505, 7.501], [5.825, 6.31, 9.096], [7.272, 6.482, 9.861], [9.578, 9.616, 12.139], [0.326, 8.301, 8.493], [8.774, 10.464, 10.973], [5.387, 7.601, 8.101], [7.51, 8.94, 7.035], [8.873, 2.505, 9.988], [5.8, 10.394, 16.406], [2.685, 3.723, 7.836], [7.8, 0.941, 7.625], [10.178, 3.435, 10.401], [9.202, 10.196, 5.479], [7.995, 1.385, 10.718], [0.176, 9.542, 5.811], [6.631, 9.328, 17.286], [9.549, 5.746, 5.731], [3.582, 2.807, 11.277], [0.163, 8.441, 11.752], [5.148, 8.707, 5.839], [6.307, 1.23, 8.273], [0.181, 9.492, 7.425], [6.116, 2.237, 12.969], [9.605, 3.317, 15.948], [9.476, 7.671, 9.288], [4.586, 6.296, 10.1], [8.82, 6.142, 9.356], [5.132, 10.328, 6.096], [1.444, 2.052, 14.416], [1.743, 5.409, 5.896], [5.978, 4.854, 8.338], [8.537, 8.73, 13.02], [0.517, 6.892, 7.703], [3.332, 2.063, 9.82], [3.611, 5.929, 11.323], [0.481, 6.482, 6.129], [0.49, 7.967, 5.343], [2.345, 2.781, 5.41], [3.814, 0.568, 5.55], [4.488, 6.138, 12.658], [1.477, 8.674, 9.54], [9.743, 5.04, 10.162], [2.765, 4.144, 6.266], [6.256, 7.944, 6.771], [6.16, 6.072, 14.667], [8.519, 6.028, 15.804], [8.501, 5.274, 8.007], [5.135, 2.67, 11.767], [6.557, 0.323, 5.433], [7.849, 10.387, 6.364], [4.947, 6.985, 13.946], [2.593, 9.49, 11.867], [1.267, 0.123, 5.238], [0.888, 2.83, 9.426], [5.297, 0.058, 7.721], [2.272, 2.344, 8.581], [1.971, 1.234, 7.452], [5.749, 4.013, 6.947], [7.004, 6.656, 6.152], [1.718, 8.395, 11.144], [9.987, 2.196, 23.326], [7.344, 0.559, 20.174], [7.106, 2.218, 17.673], [9.62, 6.155, 19.973], [9.983, 8.058, 19.76], [3.589, 3.945, 23.753], [2.147, 7.444, 22.231], [4.738, 5.693, 23.319], [3.568, 0.729, 17.321], [8.535, 5.577, 18.45], [4.935, 4.063, 19.254], [9.985, 5.696, 23.335], [5.987, 5.694, 21.734], [6.029, 0.443, 23.7], [1.024, 2.147, 19.528], [10.043, 0.161, 19.407], [8.838, 7.447, 23.762], [4.651, 6.821, 19.612], [8.841, 0.452, 23.761], [2.032, 0.374, 20.183], [8.838, 3.944, 23.756], [4.736, 9.191, 23.325], [9.966, 5.02, 17.019], [0.737, 9.189, 21.75], [2.038, 1.741, 17.928], [9.114, 1.729, 17.128], [7.32, 3.951, 20.155], [0.78, 3.947, 23.699], [1.359, 8.414, 14.449], [6.064, 8.887, 18.718], [10.034, 2.965, 18.488], [3.265, 9.192, 21.937], [6.822, 8.052, 16.272], [8.078, 9.955, 17.692], [4.374, 8.793, 19.799], [8.516, 2.197, 21.937], [0.781, 0.446, 23.7], [7.402, 7.446, 22.228], [8.116, 1.215, 15.278], [3.589, 7.444, 23.752], [9.988, 9.195, 23.337], [2.813, 5.602, 19.324], [8.516, 9.198, 21.95], [3.261, 5.694, 21.936], [6.251, 1.878, 15.744], [0.744, 2.195, 21.744], [2.098, 3.83, 20.097], [4.471, 2.406, 16.521], [0.735, 5.699, 21.748], [3.268, 2.193, 21.943], [6.03, 3.951, 23.7], [6.035, 2.268, 19.504], [3.59, 0.442, 23.756], [8.39, 9.452, 19.611], [0.624, 6.158, 15.932], [0.571, 8.879, 17.398], [10.415, 0.424, 16.452], [7.403, 0.447, 22.233], [2.269, 7.566, 20.111], [8.514, 5.697, 21.947], [6.029, 7.44, 23.696], [6.35, 5.54, 19.305], [7.4, 3.947, 22.228], [1.104, 9.263, 19.353], [4.736, 2.194, 23.332], [3.822, 6.779, 15.093], [5.99, 2.2, 21.749], [3.049, 5.701, 17.448], [0.779, 7.446, 23.709], [5.99, 9.19, 21.743], [2.151, 3.944, 22.227], [2.152, 0.443, 22.229], [9.851, 2.24, 13.817], [2.342, 7.867, 16.255], [10.378, 3.232, 11.988], [3.127, 9.209, 18.33], [4.738, 0.8, 19.092], [5.763, 0.889, 13.842], [2.737, 2.128, 12.507], [2.061, 10.37, 13.766], [0.644, 5.647, 18.786], [7.092, 9.61, 14.333], [7.623, 7.31, 20.156], [10.058, 7.371, 14.38], [10.339, 0.213, 13.073], [3.012, 10.103, 15.796], [3.074, 3.809, 14.248], [6.151, 5.618, 17.215], [2.415, 2.761, 13.76], [10.242, 9.566, 16.474], [4.165, 4.671, 15.854], [9.374, 8.921, 15.655]]}, "structure_after_r2SCAN": {"cell_angstrom": [10.5, 10.5, 29.0], "elements": "Si O O O O O O Si O Si O O Si O Si Si O O O O O O O Si O Si Si Si O Si O O Si O Si O O O Si Si O O O O O O Si Si O O O O O O Si Si O O O O O Si Si O O O O Si O Si O Si Hf O O Hf O O Hf Hf Hf O O Hf O O Hf O O O O O O Hf Hf O O Hf O O O O O O O O Hf O O Hf O O Hf Hf O O Hf O O O O O O Hf O Hf O O O Hf O O O Hf Hf Hf Hf O O O O O Hf Hf Y Y O O O O O Y O Y O Y O O O O B B Y O", "tags": "11101010101011101001100101010110001111101001011000011100110100110100000121111222111222112121221211121112111222122122121122212111121221212121222211111111111111111111", "positions_angstrom": [[6.876, 6.396, 15.808], [7.595, 1.95, 12.169], [5.469, 8.449, 13.426], [4.388, 4.452, 6.124], [2.213, 6.835, 11.22], [7.135, 4.186, 6.056], [3.085, 4.344, 11.04], [8.097, 5.47, 6.432], [6.155, 3.284, 14.108], [2.338, 1.19, 5.868], [6.588, 1.247, 9.854], [5.652, 2.505, 7.501], [5.814, 6.31, 9.078], [7.256, 6.49, 9.854], [9.543, 9.632, 11.945], [0.326, 8.301, 8.493], [8.809, 10.526, 10.776], [5.387, 7.601, 8.101], [7.51, 8.94, 7.035], [8.86, 2.597, 9.92], [5.612, 10.385, 16.161], [2.685, 3.723, 7.836], [7.8, 0.941, 7.625], [10.182, 3.488, 10.366], [9.202, 10.196, 5.479], [8.012, 1.443, 10.624], [0.176, 9.542, 5.811], [6.452, 9.321, 17.018], [9.549, 5.746, 5.731], [3.561, 2.81, 11.193], [0.17, 8.484, 11.622], [5.148, 8.707, 5.839], [6.307, 1.23, 8.273], [0.181, 9.492, 7.425], [6.088, 2.27, 12.82], [9.482, 3.281, 15.781], [9.465, 7.696, 9.276], [4.534, 6.271, 10.025], [8.804, 6.167, 9.34], [5.132, 10.328, 6.096], [1.362, 2.044, 14.268], [1.743, 5.409, 5.896], [5.978, 4.854, 8.338], [8.46, 8.713, 12.724], [0.517, 6.892, 7.703], [3.345, 2.019, 9.772], [3.53, 5.892, 11.209], [0.481, 6.482, 6.129], [0.49, 7.967, 5.343], [2.345, 2.781, 5.41], [3.814, 0.568, 5.55], [4.39, 6.082, 12.547], [1.525, 8.689, 9.467], [9.753, 5.099, 10.162], [2.765, 4.144, 6.266], [6.256, 7.944, 6.771], [6.104, 6.06, 14.426], [8.421, 6.029, 15.578], [8.501, 5.274, 8.007], [5.127, 2.759, 11.635], [6.557, 0.323, 5.433], [7.849, 10.387, 6.364], [4.911, 7.014, 13.744], [2.638, 9.462, 11.78], [1.267, 0.123, 5.238], [0.896, 2.846, 9.43], [5.297, 0.058, 7.721], [2.272, 2.344, 8.581], [1.971, 1.234, 7.452], [5.749, 4.013, 6.947], [7.004, 6.656, 6.152], [1.74, 8.392, 11.059], [9.787, 2.196, 23.036], [7.164, 0.56, 19.89], [6.946, 2.197, 17.466], [9.481, 6.152, 19.691], [9.792, 8.062, 19.46], [3.389, 3.945, 23.462], [1.947, 7.444, 21.94], [4.538, 5.693, 23.028], [3.393, 0.738, 17.068], [8.391, 5.557, 18.203], [4.735, 4.108, 18.985], [9.785, 5.695, 23.044], [5.787, 5.694, 21.443], [5.829, 0.443, 23.41], [0.879, 2.158, 19.255], [9.842, 0.16, 19.054], [8.637, 7.447, 23.471], [4.49, 6.85, 19.343], [8.641, 0.452, 23.47], [1.833, 0.358, 19.9], [8.638, 3.944, 23.466], [4.536, 9.191, 23.034], [9.843, 5.016, 16.76], [0.537, 9.189, 21.459], [1.846, 1.749, 17.633], [8.962, 1.666, 16.966], [7.123, 3.945, 19.877], [0.58, 3.947, 23.408], [1.231, 8.401, 14.224], [5.888, 8.904, 18.455], [9.852, 2.953, 18.302], [3.065, 9.192, 21.646], [6.692, 8.04, 16.035], [7.906, 9.947, 17.402], [4.181, 8.82, 19.528], [8.316, 2.197, 21.646], [0.581, 0.446, 23.409], [7.202, 7.446, 21.937], [7.973, 1.216, 15.108], [3.389, 7.444, 23.461], [9.788, 9.195, 23.046], [2.697, 5.597, 19.049], [8.315, 9.198, 21.659], [3.061, 5.694, 21.645], [6.101, 1.856, 15.558], [0.544, 2.194, 21.453], [1.932, 3.834, 19.821], [4.323, 2.423, 16.317], [0.535, 5.698, 21.457], [3.068, 2.193, 21.652], [5.83, 3.95, 23.409], [5.828, 2.287, 19.229], [3.39, 0.442, 23.465], [8.188, 9.443, 19.324], [0.512, 6.118, 15.647], [0.391, 8.864, 17.086], [10.249, 0.41, 16.154], [7.203, 0.447, 21.942], [2.092, 7.572, 19.822], [8.314, 5.697, 21.656], [5.829, 7.44, 23.405], [6.195, 5.567, 19.042], [7.2, 3.947, 21.937], [0.91, 9.256, 19.029], [4.536, 2.194, 23.041], [3.811, 6.873, 14.927], [5.79, 2.2, 21.458], [2.914, 5.708, 17.181], [0.579, 7.446, 23.418], [5.79, 9.19, 21.452], [1.951, 3.943, 21.936], [1.952, 0.443, 21.938], [9.754, 2.226, 13.732], [2.206, 7.831, 16.013], [10.352, 3.281, 11.954], [2.938, 9.222, 18.059], [4.543, 0.793, 18.862], [5.695, 0.904, 13.629], [2.736, 2.102, 12.416], [1.958, 10.388, 13.591], [0.499, 5.658, 18.51], [7.081, 9.628, 14.085], [7.427, 7.304, 19.869], [9.975, 7.321, 14.066], [10.238, 0.218, 12.932], [2.884, 10.092, 15.564], [2.901, 3.877, 14.072], [6.034, 5.624, 16.968], [2.316, 2.77, 13.617], [10.075, 9.55, 16.151], [4.074, 4.695, 15.61], [9.213, 8.906, 15.323]]}, "run_times": ["melt and quench of 2 cells with the learned potential PET-MAD, 64 runs (164 atoms): 1,966 to 5,581 s each on 4 vCPUs (AMD EPYC, Intel Xeon).", "r²SCAN relaxation, 127 runs (164 atoms): 121 to 955 s each on 16 vCPUs (AMD EPYC, Intel Xeon).", "HSE06 single point, 4 runs (164 atoms): 541 to 671 s each on 16 vCPUs (AMD EPYC)."]}